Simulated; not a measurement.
{"formula": "Ba2SiTe4", "space_group": "P2_1/m", "property": "large polarons", "method": {"name": "r²SCAN+rVV10, by Fröhlich's model and Feynman's solution of it, from the band masses, the Born charges and the vibrations at Γ, with the response to a field in r²SCAN", "program": "dft", "known_error": "In our tests on six simple semiconductors and halides, the electrons' coupling lay within 20% of the value that follows from measurements in five (listed by Devreese, arXiv:cond-mat/0004497) and was half of it in CuCl (whose measured phonon we took from memory), and holes, edges of d or f bands and compounds of Pb, Bi or Po weren't tested."}, "notes": ["Spin–orbit coupling is left out. Where the edge is made of the p, d or f levels of Te, it can change a mass severalfold, and the other values change with the mass.", "Masses are in electron masses, at the polar phonons' energy from each band edge, and α is the Fröhlich coupling. The model leaves out short-range forces, which can trap a carrier whatever its α.", "Here k is in the reciprocal vectors of the cell that is given.", "The remaining notes are on the crystal's structure and ground state.", "The gap in r²SCAN+rVV10 is typically 20 to 30% too narrow, by our tests.", "With spin–orbit coupling a gap in r²SCAN+rVV10 is usually too narrow, so it needn't be nearer the real one than the gap without."], "caution": "Some of these results are doubtful; see the notes after them.", "structure": {"cell": {"a": 7.491, "b": 7.601, "c": 9.634, "beta": 108.84}, "sites": [["Ba", "2e", 0.2176, 0.25, 0.0497], ["Ba", "2e", 0.2785, 0.25, 0.575], ["Si", "2e", 0.7911, 0.25, 0.2077], ["Te", "2e", 0.5924, 0.25, 0.3738], ["Te", "2e", 0.6257, 0.25, 0.9354], ["Te", "4f", 0.0093, 0.5076, 0.2702]], "relaxed_in": "r²SCAN+rVV10", "starting_structure": "a calculated one from the Materials Project"}, "values": {"electron_frohlich_coupling": null, "electron_polaron_binding_meV": null, "electron_polaron_mass_m_e": null, "hole_frohlich_coupling": null, "hole_polaron_binding_meV": null, "hole_polaron_mass_m_e": null, "mean_longitudinal_polar_phonon_meV": null}, "ground_state": {"method": "r²SCAN+rVV10", "program": "dft", "energy_above_hull_meV_per_atom": 3, "magnetic_order": "none"}, "notes_on_the_results": {"notes": ["A polar vibration is so soft that the coupling depends on small errors in the forces. The lowest polar one lies at 9 cm⁻¹, and its kinetic energy is 70% Te and 30% Ba. Adding (2.5 meV)² to the square of each vibration's energy changes the coupling by more than our limit of 8%.", "ε∞ is 6.48 and ε₀ is too large to be sure of, and 1/ε∞ − 1/ε₀, as a mean over directions, is 0.121. The longitudinal polar modes that screen most lie between 2 and 16 meV. One mean stands for them only roughly. Of all this, only ε∞ counts as a value.", "Electrons, at the zone-boundary point k = (0.5, 0, 0): the conductivity mass is 0.63, and α uses ⟨√m⟩² = 0.67. Summed over the polar modes, α is 4.80, and with a mean phonon of 7 meV the length √(ħ/2mω) is 28.4 Å. The polaron is bound by 36.5 meV, and its mass is 2.8. None of these numbers for the electrons counts as a value, since they rest on that soft vibration, and since in r²SCAN+rVV10 another valley at a point near k = (0.15, 0, 0.05), or a flat stretch of the band, lies within 0.05 eV of their edge, and the model leaves that out.", "Holes, at Γ: the conductivity mass is 0.40, and α uses ⟨√m⟩² = 0.65. Summed over the polar modes, α is 4.32, and with a mean phonon of 7 meV the length √(ħ/2mω) is 28.0 Å. The polaron is bound by 34.4 meV, and its mass is 12. With the band's anisotropy, the coupling is taken to add to the polaron's mass as α = 7.92 would in a round band. By direction and band, the masses run from about 0.15 to 3.1 or more, so one mass stands for them only roughly. The polaron's mass is unsure, since at so strong a coupling it rises steeply with any error in α, and the carrier may trap itself. None of these numbers for the holes counts as a value, since they rest on that soft vibration.", "The lowest vibration at Γ, at 9 cm⁻¹, is too near zero to tell whether the crystal would distort.", "With so narrow a calculated gap, ε∞ and a light band's mass can be far off, and the polarons' values with them.", "The remaining notes are on the crystal's structure and ground state.", "Learned potentials relaxed some other structures of this formula and put them higher, and DFT didn't calculate them, so one may still be lower."]}, "run_times": {"this_property": ["r²SCAN+rVV10 finite-difference Γ-point phonons with their ground state, 2 runs (14 atoms): 3.2 min (54 k-points) and 9.5 min (180 k-points) on 16 vCPUs (AMD EPYC).", "r²SCAN DFPT permittivity and Born charges with their ground state (14 atoms, 54 k-points, 54-point k-mesh for the density and further k-points of its own for the field's response): 2.3 min on 16 vCPUs (AMD EPYC).", "r²SCAN+rVV10 single point with band energies, 4 runs (14 atoms, 3×3×3 k-mesh): from 7 s (bands at 10 k-points) to 19 s (bands at 105 k-points) on 16 vCPUs (AMD EPYC), summing to 53 s.", "Together these used 4.2 vCPU-hours."]}}